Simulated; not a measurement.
{"formula": "SrIrVO6", "space_group": "C2", "property": "magnetic ground state among collinear orders", "method": {"name": "r²SCAN", "program": "The DFT code, and the DFT code for spin–orbit coupling, in r²SCAN's locally collinear form", "known_error": "On insulators without a U in our tests, it told rightly whether a magnet has a net moment or is an antiferromagnet in 124 of 135, missed measured ordered moments by 0.4 μB on average, and gave an order to 9 of 22 that really have none. Its competing phases and elements may have used any of our builds. Put on one zero, their energies agreed within 0.13 meV per atom in nine of ten, but about one magnetic run in fifty ended in another state."}, "notes": ["The moments are spins alone, and a site's is that within a sphere whose radius is about 0.4 of its atom's shortest bond. That holds only a third to three quarters of a 4d or 5d ion's spin.", "A label such as O6 counts that element's sites, in the structure's order.", "The values with spin–orbit coupling rest on a further run, with no atom moved and the spins started along c. All the others leave it out.", "The magnetic orders were compared without spin–orbit coupling, which is strong on Ir, and can change which is lowest."], "caution": "Some of these results are doubtful; see the notes after them.", "structure": {"cell": {"a": 11.584, "b": 8.758, "c": 5.18, "beta": 114.58}, "sites": [["Sr", "2a", 0, 0, 0], ["Sr", "2b", 0, 0.4171, 0.5], ["Ir", "4c", 0.2466, 0.7893, 0.7307], ["V", "4c", 0.2274, 0.6322, 0.2111], ["O", "4c", 0.1475, 0.7795, 0.2961], ["O", "4c", 0.1479, 0.2468, 0.8754], ["O", "4c", 0.1501, 0.1616, 0.3927], ["O", "4c", 0.1503, 0.6294, 0.8235], ["O", "4c", 0.1521, 0.471, 0.2846], ["O", "4c", 0.1519, 0.9497, 0.7791]], "relaxed_in": "r²SCAN", "starting_structure": "a calculated one from the Alexandria database"}, "values": {"magnetic_order": "antiferromagnetic", "kind_of_order_is_decided_in_this_method": true, "net_moment_μB_per_formula_unit": 0.0, "site_moments_μB": {"Ir": [0.73, -0.73], "O6": [0.31, -0.31], "O3": [0.2, -0.2], "O4": [0.03, -0.03], "O2": [0.09, -0.09]}, "with_spin_orbit": {"sizes_of_spin_moments_μB": {"Ir": 0.67, "O": {"from": 0.01, "to": 0.29}}}, "without_it_on_the_same_k_points": {"sizes_of_spin_moments_μB": {"Ir": 0.74, "O": {"from": 0.02, "to": 0.31}}}, "list_of_orders_from_another_structure_or_filling": [{"order": "spins opposed in none of the Ir–Ir pairs at 5.13 Å and all at 5.30 Å", "energy_meV_per_magnetic_atom": -4.3}, {"order": "spins opposed in none of the Ir–Ir pairs at 5.13 Å and half at 5.30 Å", "energy_meV_per_magnetic_atom": -2.5}, {"order": "parallel spins", "energy_meV_per_magnetic_atom": 0}, {"order": "the ground state's order (spins opposed in 2/3 of the Ir–Ir pairs at 5.13 Å and half at 5.30 Å)", "energy_meV_per_magnetic_atom": 73}]}, "ground_state": {"method": "r²SCAN", "program": "The DFT code, and the DFT code for spin–orbit coupling, in r²SCAN's locally collinear form", "energy_above_hull_meV_per_atom": 115}, "notes_on_the_results": {"notes": ["By their coarse meshes of k-points, the list's energies can be several meV off.", "The runs in the list of orders had another structure, spin state or filling of the orbitals than the ground state, so their energies don't measure the coupling of its spins.", "The crystal's relaxation began in space group P312 with 9 atoms in the primitive cell, and didn't keep that symmetry.", "Spins are parallel out to 5.00 Å, and opposed in all of the Ir–Ir pairs at 5.18 Å and in all at 5.20 Å.", "This is the lowest state found from seven collinear starts. The list's distances and energies, per Ir, are from rougher runs with fewer k-points, on the structure to which parallel spins first relaxed. With the two compared states relaxed and with the full k-points, this state lies 8.5 meV per Ir below parallel spins. The order that is lowest in the list ends 184 meV per Ir above this one. It seems to lack the change of structure that this one has. So that difference may be no coupling of the spins, and the pattern of the opposed spins is in doubt. The list leaves out further states, from +74 up. In the list, the state at +73 is a metal.", "This order ends lower than in the list, after a relaxation that strains the crystal by up to 2.0% and shifts atoms by up to 0.38 Å.", "Parallel spins gain 180 meV per Ir by a distortion that changes the crystal's symmetry, to which an opposed order led, and the comparison allows for that.", "Without a U, the gap in r²SCAN of a compound with moments on an open d shell can be several times too narrow.", "The two runs' gaps are 0.69 eV with the coupling and 0.72 eV without it, and the gap that is given adds that change to the ground state's own. With the coupling, single spins ended up to 29° from their starting order and axis, so its changes include that.", "With spin–orbit coupling, Ir's spin density can point many ways within each atom, and r²SCAN has no unique form for that. The run with it takes the locally collinear form, which follows the spin's direction at each point. The gap and Ir's spin can depend strongly on that choice, and on the code. The projected form, which is the DFT code's default and takes only the spin along one axis, tends to give narrower gaps, and the multicollinear form wider ones. None is known to be the most accurate.", "The integral of the spin density's size, whatever its direction, is 1.86 μB per formula unit with the coupling and 2.02 without it."]}}